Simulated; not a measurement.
{"formula": "NiO", "space_group": "Fm-3m", "property": "relaxed structure and ground state", "method": {"name": "HSEsol", "program": "dft", "in_general": "The crystal is relaxed with density functional theory in a plane-wave PAW code, using HSEsol, a hybrid of PBEsol with a quarter of exact exchange at short range, with spin. DFT starts from a learned potential's guess (PET-MAD or PET-OMat) where that lies near the starting structure, and from the starting structure too where the guess goes far. A few collinear magnetic orders are tried wherever a moment survives, and the relaxation keeps the starting symmetry unless such an order lowers it. All this is at 0 K, for perfectly ordered crystals, without zero-point energy, spin–orbit coupling, a Hubbard U or long-range dispersion forces. Here r²SCAN relaxes each crystal first and searches its magnetic orders. HSEsol then relaxes it again on a coarser k-mesh, and its energy is corrected to the usual mesh by the change that r²SCAN shows between the two. In HSE06, where we tested it, that leaves an error of about 2 meV per atom in an insulator, and up to 20 in a metal. Where both functionals give a crystal no moments and a gap of over 0.15 eV, and r²SCAN shows that the coarser mesh displaces its structure, that is corrected in the same way.", "caveats": ["Elemental Ni's magnetic order and energy are in doubt, since its d orbitals have several states. In our tests in HSE06, a ferromagnet of lower symmetry lay 0.05 eV per atom below the cubic one that was compared.", "HSEsol keeps HSE06's screening length, which HSE06's authors chose partly by its agreement with 13 solids' measured band gaps, and this crystal may have been among them."]}, "notes": ["Elemental Ni's magnetic order and energy are in doubt, since its d orbitals have several states. In our tests in HSE06, a ferromagnet of lower symmetry lay 0.05 eV per atom below the cubic one that was compared."], "structure": {"cell": {"a": 4.128}, "sites": [["Ni", "4a", 0, 0, 0], ["O", "4b", 0.5, 0.5, 0.5]], "relaxed_in": "HSEsol", "starting_structure": "a measured one from the Crystallography Open Database", "before_relaxation": {"space_group": "Fm-3m", "cell": {"a": 4.177}, "sites": [["Ni", "4a", 0, 0, 0], ["O", "4b", 0.5, 0.5, 0.5]]}}, "values": {"volume_Å3_per_atom": 8.79, "density_g_per_cm3": 7.05, "formation_energy_eV_per_atom": -1.482, "band_gap_eV": 4.43, "least_direct_gap_eV": 4.87, "magnetic_order": "antiferromagnetic", "net_spin_moment_μB_per_formula_unit": 0.0, "largest_atomic_spin_moment_μB": 1.66}, "measured": ["Measured at an unlisted temperature: a = 4.177 Å (Malingowski et al., Inorganic Chemistry, 2012; COD 4329325). The relaxed volume is 3.5% smaller."], "notes_on_the_results": {"notes": ["Relaxed NiO: space group Fm-3m, 2 atoms in the primitive cell, 8.79 Å³ per atom, 7.05 g/cm³", "Neighbours: Ni has 6 O at 2.06 Å [NiO₆ octahedron]. O has 6 Ni at 2.06 Å. The shortest Ni–Ni distance is 2.92 Å.", "Formation energy: −1.482 eV per atom, from ferromagnetic fcc Ni (space group Fm-3m) and O₂ molecules.", "Magnetism: antiferromagnetic, with no net moment. Spins are opposed in half of the Ni–Ni pairs at 2.92 Å and in all at 4.13 Å. The spins form alternating (111) layers, 2.4 Å apart. The pairs that O bridges at over 140° are Ni–O–Ni at 4.13 Å (180°), all opposed. The moments within atomic spheres, whose radii are about 0.4 of each atom's shortest bond and so grow with it, are Ni ±1.66 μB. r²SCAN searched the magnetic orders from seven collinear starts, and its best with opposed spins was then relaxed in HSEsol, as were parallel spins. In HSEsol it lies 125 meV per Ni below them. In r²SCAN itself, the best order with opposed spins lies 168 meV per Ni below parallel spins.", "This order strains the crystal by up to 0.2%, which is averaged out in the structure above.", "r²SCAN had relaxed the crystal to 9.02 Å³ per atom.", "Band gap (HSEsol): 4.43 eV, indirect. The least direct gap is 4.87 eV. That is in the zone of the magnetic cell, which is twice as large as the crystal's primitive cell and folds its bands. On this structure r²SCAN's gap is 2.37 eV, and its least direct gap is 2.62 eV."]}, "run_times": {"this_calculation": ["r²SCAN single point, 17 runs: from 1 s (2 atoms, 9×9×9 k-mesh, light settings) to 20 s (4 atoms, 1,323 k-points, spin-polarised) on 4 vCPUs (Intel Xeon), summing to 97 s.", "r²SCAN relaxation, 2 runs (spin-polarised): 8 s (4 atoms, 256 k-points, 5 steps) and 14 s (2 atoms, 10×10×10 k-mesh, 4 steps) on 4 vCPUs (Intel Xeon).", "HSEsol single point, 4 runs (spin-polarised): from 12 s to 35 s (both of those: 2 atoms, 8×8×8 k-mesh) on 16 vCPUs (Intel Xeon), summing to 94 s.", "PBEsol+U single point, 2 runs (spin-polarised): 1 s (2 atoms, 5×5×5 k-mesh) and 4 s (4 atoms, 64 k-points) on 4 vCPUs (Intel Xeon).", "HSEsol relaxation, 2 runs (spin-polarised, 5 steps): 48 s (2 atoms, 8×8×8 k-mesh) and 75 s (4 atoms, 256 k-points) on 16 vCPUs (Intel Xeon).", "r²SCAN single point with band energies, 3 runs (4 atoms, 1,323 k-points, spin-polarised): from 8 s (bands at 37 k-points) to 9 s (bands at 11 k-points) on 4 vCPUs (Intel Xeon), summing to 26 s.", "HSEsol single point with band energies (4 atoms, 196 k-points, bands at 6 k-points, spin-polarised): 68 s on 16 vCPUs (Intel Xeon).", "Together these used 86 vCPU-minutes."]}}